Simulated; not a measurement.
{"formula": "C13H19N3O2", "space_group": "P2_1", "property": "spin–orbit splittings at the band edges", "method": {"name": "r²SCAN with spin–orbit coupling", "program": "dft", "known_error": "In our tests on 11 semiconductors with no atom heavier than tellurium, r²SCAN's split-off energies were typically 5% under the measured ones (in Carrier and Wei, arXiv:cond-mat/0403409), while its gaps are usually too narrow, and its spin splittings have had only one test against measurement (Sakano et al., arXiv:1205.3005)."}, "notes": ["The bands, and so the gap, were made self-consistent with spin–orbit coupling, with no atom moved.", "Coordinates of k are in the reciprocal axes of the conventional cell.", "The remaining notes are on the crystal's structure and ground state.", "In a crystal of molecules, the gap in r²SCAN+rVV10 was typically 35 to 45% narrower than by G₀W₀ in our tests."], "structure": {"cell": {"a": 6.093, "b": 11.367, "c": 9.276, "beta": 106.13}, "sites": [["C", "2a", 0.0134, 0, 0.2083], ["C", "2a", 0.0265, 0.2112, 0.1384], ["C", "2a", 0.0781, 0.0992, 0.1225], ["C", "2a", 0.1082, 0.1066, 0.62], ["C", "2a", 0.085, 0.7527, 0.746], ["C", "2a", 0.0871, 0.64, 0.3154], ["C", "2a", 0.1322, 0.6575, 0.6423], ["C", "2a", 0.1609, 0.5349, 0.7098], ["C", "2a", 0.3172, 0.6231, 0.4319], ["C", "2a", 0.3274, 0.6913, 0.5755], ["C", "2a", 0.3501, 0.437, 0.9255], ["C", "2a", 0.4415, 0.4801, 0.0855], ["C", "2a", 0.4703, 0.3276, 0.8922], ["H", "2a", 0.0706, 0.2792, 0.0693], ["H", "2a", 0.1089, 0.0114, 0.6025], ["H", "2a", 0.077, 0.5855, 0.2166], ["H", "2a", 0.0661, 0.7319, 0.2778], ["H", "2a", 0.1645, 0.9571, 0.2816], ["H", "2a", 0.1676, 0.0745, 0.0409], ["H", "2a", 0.1635, 0.4689, 0.6239], ["H", "2a", 0.2732, 0.1315, 0.6946], ["H", "2a", 0.236, 0.8058, 0.797], ["H", "2a", 0.3139, 0.7858, 0.5501], ["H", "2a", 0.3469, 0.5291, 0.4556], ["H", "2a", 0.3565, 0.5619, 0.0995], ["H", "2a", 0.3455, 0.8425, 0.0799], ["H", "2a", 0.3749, 0.996, 0.8892], ["H", "2a", 0.4071, 0.3066, 0.773], ["H", "2a", 0.411, 0.4149, 0.1642], ["H", "2a", 0.4385, 0.2532, 0.9584], ["H", "2a", 0.454, 0.6543, 0.3871], ["H", "2a", 0.4902, 0.6777, 0.6605], ["O", "2a", 0.1097, 0.4113, 0.8924], ["O", "2a", 0.3699, 0.5306, 0.8271], ["N", "2a", 0.088, 0.3298, 0.3603], ["N", "2a", 0.0876, 0.1634, 0.4762], ["N", "2a", 0.1744, 0.2731, 0.4784]], "relaxed_in": "r²SCAN+rVV10", "starting_structure": "a measured one from the Crystallography Open Database"}, "values": {"r²SCAN_gap_without_the_coupling_eV": 3.75, "r²SCAN_gap_with_the_coupling_eV": 3.75, "valence_top_at": "zone-boundary point k = (0.5, 0, 0)", "conduction_bottom_at": "zone-boundary point k = (0, 0, 0.5)", "valence_spin_splitting_meV": 0, "valence_spin_splitting_coefficient_α_eV_Å": "under 0.05", "conduction_spin_splitting_meV": 0, "conduction_spin_splitting_coefficient_α_eV_Å": "under 0.05"}, "ground_state": {"method": "r²SCAN+rVV10", "program": "dft", "energy_above_hull_meV_per_atom": 222, "magnetic_order": "none"}, "notes_on_the_results": {"notes": ["Without the coupling, neither edge is a threefold level that lies clear of the other bands, so no split-off energy is given.", "Spins at the valence edge: the band's two branches lie within 1 meV of each other. Near the zone-boundary point k = (0.5, 0, 0) they have no splitting that is linear in k, or one with a coefficient under 0.05 eV Å.", "Spins at the conduction edge: the band's two branches lie within 1 meV of each other. Near the zone-boundary point k = (0, 0, 0.5) they have no splitting that is linear in k, or one with a coefficient under 0.05 eV Å.", "The remaining notes are on the crystal's structure and ground state.", "Its volume ends 6% smaller than in the measured structure from which it began. The calculation leaves out thermal and zero-point expansion."]}, "run_times": {"this_property": ["r²SCAN single point, 2 runs (74 atoms): 16 s (20 k-points) and 40 s (72 k-points) on 16 vCPUs (Intel Xeon).", "r²SCAN single point with band energies, 2 runs (74 atoms, 20 k-points): 22 s (bands at 69 k-points) and 64 s (bands at 50 k-points) on 16 vCPUs.", "r²SCAN+SOC single point with band energies (74 atoms, 20 k-points, with a search for the band edges over many further k-points): 4.3 min on 16 vCPUs (Intel Xeon).", "Together these used 1.8 vCPU-hours."]}}